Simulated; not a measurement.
{"formula": "Y2O3", "space_group": "P-3m1", "property": "band gap under pressure", "method": {"name": "r²SCAN, from cells of slightly less and more volume with the shape and atoms relaxed, at 0 K", "program": "dft", "known_error": "In our tests of r²SCAN on nine mostly stiff crystals without moments, the gap's dE/d ln V was on average 1.0 eV from the measured one and its dE/dP 7 meV per GPa, though a soft crystal's error per GPa can be many times that."}, "notes": ["The remaining notes are on the crystal's structure and ground state.", "The gap in r²SCAN is typically 20 to 30% too narrow, by our tests."], "caution": "Some of these results are doubtful; see the notes after them.", "values": {"gap_slope_with_pressure_meV_per_GPa": 14.4, "gap_slope_with_log_volume_eV": -2.12, "least_direct_gap_slope_with_log_volume_eV": null, "hydrostatic_bulk_modulus_GPa": 147}, "measured": ["Measured on Y2O3 (Ia-3): bulk modulus 148.9 GPa (polycrystal, 99.7% dense, ultrasonic).", "Measured on Y2O3 (C-type cubic bixbyite, Ia-3): bulk modulus 147 GPa (powder, high-pressure XRD).", "Measured on Y2O3 (cubic, Ia-3): bulk modulus 150 GPa."], "structure": {"cell": {"a": 3.655, "c": 5.847}, "sites": [["Y", "2d", "1/3", "2/3", 0.2492], ["O", "1a", 0, 0, 0], ["O", "2d", "1/3", "2/3", 0.6467]], "relaxed_in": "r²SCAN", "starting_structure": "a calculated one from the Open Quantum Materials Database"}, "ground_state": {"method": "r²SCAN", "program": "dft", "energy_above_hull_meV_per_atom": 55, "band_gap_eV": 4.69, "magnetic_order": "none"}, "notes_on_the_results": {"notes": ["With 2% less and more volume (steps of 0.02 in ln V), and the shape and atoms relaxed, the pressure changes by +3.05 and −2.82 GPa, which is a bulk modulus of 147 GPa. Each 1% of volume changes a by 0.23% and c by 0.55%.", "The r²SCAN gap changes by +41 meV when squeezed and by −44 meV when stretched, so dE/d ln V is −2.12 eV and dE/dP is 14.4 meV per GPa.", "The least direct gap changes by +108 meV when squeezed and by −133 meV when stretched. Those make no single slope. The squeezed side alone gives a dE/d ln V of −5.38 eV and the stretched side −6.64, and neither counts as a result.", "The remaining notes are on the crystal's structure and ground state.", "The crystal lies 55 meV per atom above another structure of this formula, a measured one (COD 1513300) in space group Ia-3."]}, "run_times": {"this_property": ["r²SCAN relaxation in a fixed cell, 5 runs (5 atoms, 700 k-points): from 12 s (1 step) to 24 s (4 steps) on 4 vCPUs (Intel Xeon), summing to 85 s.", "r²SCAN single point with band energies, 3 runs (5 atoms): from 3 s (196 k-points, bands at 65 k-points) to 3 s (144 k-points, bands at 40 k-points) on 4 vCPUs (Intel Xeon), summing to 9 s.", "Together these used 6.3 vCPU-minutes."]}}